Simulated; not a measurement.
{"formula": "RhPt8Al2", "space_group": "C2/m", "property": "Bader charges", "method": {"name": "r²SCAN, with Bader's analysis of the density", "program": "our DFT code", "known_error": "In our tests on over 100 crystals, our DFT code's and VASP's mean charges of an element differed by 0.01 e in the median, and by about 0.3 e at most, in perchlorates, where our DFT code's match a calculation with all the electrons."}, "notes": ["Sites are numbered by element in the order of the structure's list, and are given only where an element's atoms differ by 0.05 e or more.", "A Bader charge is not an oxidation state: in a salt it's usually smaller, and in an alloy it also counts how the atoms share the space.", "Our own script averages the atoms' charges, and gives any maximum of the density on a bond between two like atoms of a non-metal or metalloid to those atoms.", "Electrons between the atoms, as in an electride, count as an atom's unless the density has a maximum there.", "The values leave out spin–orbit coupling."], "structure": {"cell": {"a": 13.954, "b": 3.929, "c": 6.234, "beta": 107.51}, "sites": [["Rh", "2a", 0, 0, 0], ["Pt", "4i", 0.0995, 0, 0.4602], ["Pt", "4i", 0.1782, 0, 0.9241], ["Pt", "4i", 0.35, 0, 0.7852], ["Pt", "4i", 0.4537, 0, 0.2698], ["Al", "4i", 0.2783, 0, 0.3477]], "relaxed_in": "r²SCAN", "starting_structure": "a calculated one from the Alexandria database"}, "values": {"mean_charges_e": {"Rh": 0.23, "Pt": -0.59, "Al": 2.25}, "charges_of_unlike_sites_e": {"Pt1": -0.64, "Pt2": -0.54, "Pt3": -0.85, "Pt4": -0.32}, "mean_basin_volumes_Å3": {"Rh": 14.0, "Pt": 17.5, "Al": 4.6}}, "ground_state": {"method": "r²SCAN", "program": "our DFT code", "energy_above_hull_meV_per_atom": 58, "magnetic_order": "none"}, "run_times": {"this_property": ["Our DFT code, r²SCAN single point with Bader charges (11 atoms, 600 k-points): 30 s on 16 vCPUs (Intel Xeon)."]}}